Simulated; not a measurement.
{"formula": "CeCo2Ge2", "space_group": "I4/mmm", "property": "plasma frequency and Fermi velocity", "method": {"name": "r²SCAN", "program": "The DFT code and BoltzTraP2 26.3.1", "known_error": "In our tests on 28 metals, its plasma frequencies missed the measured ones by 13% in the median and were mostly too high, most of all in the magnets Fe and FeSn, at 1.7 and 2.6 times the measured."}, "notes": ["BoltzTraP2 interpolated the bands from 264 irreducible k-points. The sums over the Fermi surface are at 300 K, without spin–orbit coupling. The plasma frequency is Drude's, unscreened. All electrons are taken to have one mean free path λ, which isn't calculated. Correlations that make electrons heavier are left out.", "These are the figures of the magnetic order that is given, and can change much with that order.", "Where Ce's 4f states lie at the Fermi level, their correlation can make the real velocity and plasma frequency far lower.", "The remaining notes are on the crystal's structure and ground state.", "r²SCAN leaves the 4f electron of trivalent Ce at the Fermi level, which can make an insulator a metal. A partly filled 4f shell has several states in r²SCAN, and a calculation can end in one that is up to 0.1 eV per atom above the lowest.", "r²SCAN can give a metal moments that are too large, or that the real one lacks, and can choose the wrong order."], "caution": "The crystal's structure or ground state is in some doubt; see the notes after the results.", "structure": {"cell": {"a": 4.144, "c": 9.631}, "sites": [["Ce", "2a", 0, 0, 0], ["Co", "4d", 0, 0.5, 0.25], ["Ge", "4e", 0, 0, 0.364]], "relaxed_in": "r²SCAN", "starting_structure": "a calculated one from the Materials Project"}, "values": {"plasma_frequency_eV": 3.6, "rms_fermi_velocity_1e5_m_per_s": 3.26, "resistivity_times_mean_free_path_1e-16_ohm_m2": 15.4, "lowest_plasma_frequency_eV": 3.41, "highest_plasma_frequency_eV": 3.95, "resistivity_times_mean_free_path_along_best_axis_1e-16_ohm_m2": 14.3, "resistivity_times_mean_free_path_along_worst_axis_1e-16_ohm_m2": 16.0, "spin_polarisation_of_current_percent": 75}, "ground_state": {"method": "r²SCAN", "program": "dft", "energy_above_hull_meV_per_atom": 0, "magnetic_order": "ferrimagnetic"}, "notes_on_the_results": {"notes": ["The plasma frequency is 3.41 eV in the ab plane and 3.95 along c, with a root mean square of 3.60.", "The resistivity times λ is 16.0 × 10⁻¹⁶ Ω m² in the ab plane and 14.3 along c, with a harmonic mean of 15.4.", "The mean plasma frequency is 3.37 eV for the majority spin and 1.28 eV for the minority spin, which add in squares. In these sums the two spins have 0.31 and 0.46 states per eV and atom, with root-mean-square velocities of 4.82 and 1.49 × 10⁵ m/s. With one relaxation time, the current's spin polarisation is 75%, in favour of the majority spin.", "The remaining notes are on the crystal's structure and ground state.", "Learned potentials relaxed some other structures of this formula and put them higher, and DFT didn't calculate them, so one may still be lower."]}, "run_times": {"this_property": ["r²SCAN single point with band energies (5 atoms, 1,152 k-points, bands at 89 k-points, spin-polarised): 2.0 min on 4 vCPUs (AMD EPYC).", "r²SCAN single point with band energies, 2 runs (5 atoms, 1,152 k-points, spin-polarised): 35 s (bands at 264 k-points) and 44 s (bands at 320 k-points) on 16 vCPUs (AMD EPYC).", "BoltzTraP2, band interpolation and Boltzmann transport, 2 runs (5 atoms, 11 bands): 11 s (89 irreducible k-points) and 11 s (264 irreducible k-points) on 4 vCPUs (Intel Xeon).", "Together these used 31 vCPU-minutes."]}}